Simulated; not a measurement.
{"formula": "Sb3AsTe6", "space_group": "P2_1/m", "property": "refractive index and optical absorption", "method": {"name": "r²SCAN with spin–orbit coupling, by independent particles, with the shift that would give HSE06's gap without the coupling, and without excitons, local fields or phonons", "program": "dft", "known_error": "In our tests it missed 15 measured gaps of compounds of Tl, Pb or Bi by 0.4 eV on average, mostly too low, and eight refractive indices were 4% too high."}, "notes": ["Each transition is smeared by 0.1 eV, which limits how well an onset is placed.", "Local fields would lower the index and the absorption most for light polarised perpendicular to its layers. In our tests on four layered semiconductors, that index less the one within the layers was 0.2 to 0.6 too high, so a large birefringence may be half the real one, and a small one many times too small or of the wrong sign.", "The remaining notes are on the crystal's structure and ground state.", "Without spin–orbit coupling, a narrow gap in r²SCAN+rVV10 of a compound of Sb, Te, Hg or Tl can be too wide as well as too narrow."], "caution": "The crystal's structure or ground state is in some doubt; see the notes after the results.", "structure": {"cell": {"a": 13.157, "b": 4.196, "c": 13.163, "beta": 112.34}, "sites": [["Sb", "2e", 0.0626, 0.25, 0.3101], ["Sb", "2e", 0.4157, 0.25, 0.8566], ["Sb", "2e", 0.6474, 0.25, 0.5666], ["As", "2e", 0.8007, 0.25, 0.0378], ["Te", "2e", 0.0518, 0.25, 0.9119], ["Te", "2e", 0.249, 0.25, 0.2529], ["Te", "2e", 0.399, 0.25, 0.0683], ["Te", "2e", 0.4418, 0.25, 0.6136], ["Te", "2e", 0.768, 0.25, 0.2225], ["Te", "2e", 0.8678, 0.25, 0.5258]], "relaxed_in": "r²SCAN+rVV10", "starting_structure": "a calculated one from the Alexandria database"}, "values": {"refractive_index_at_long_wavelengths": 5.32, "electronic_permittivity": 28.3, "refractive_index_at_589_nm": 4.69, "refractive_index_at_589_nm_by_polarisation": {"along b": 4.17, "at 11° from a": 4.91, "at 33° from c": 5.15}, "birefringence_at_long_wavelengths": 1.319, "birefringence_at_589_nm": 0.979, "abbe_number": null, "onset_of_direct_absorption_at_1_per_μm_eV": 0.46, "onset_above_band_gap_eV": 0.15, "onset_of_direct_absorption_at_10_per_μm_eV": 0.9, "direct_absorption_at_589_nm_per_μm": 64, "efficiency_of_an_ideal_solar_cell_0.5_μm_thick_by_direct_absorption_percent": 5.2}, "ground_state": {"method": "r²SCAN+rVV10", "program": "dft", "energy_above_hull_meV_per_atom": 42, "magnetic_order": "none"}, "notes_on_the_results": {"notes": ["Every transition is moved up by 0.20 eV, which without the coupling would make the least direct gap 0.47 eV, as in HSE06. The coupling narrows r²SCAN's least direct gap by 0.06 eV, to 0.21 eV, which the shift makes 0.41 eV. It narrows r²SCAN's band gap by 0.05 eV, and the same change turns the 0.36 eV in HSE06 into 0.31 eV.", "The polarisations' onsets lie close together: their spread, from where one reaches 1 per μm to where all do, is 0.08 eV.", "Up to 7 eV, the mean ε₂, smoothed, has a peak of 28 at 2.1 eV.", "Light of 589 nm lies above the direct gap, so the index there is the real part of a complex one, which we haven't tested and which can change fast with the wavelength. The mean index doesn't rise from 656 nm to 486, where it is 5.06 and 3.96, so it has no Abbe number.", "Sunlight (AM1.5G) offers 68.9 mA/cm² above the band gap of 0.31 eV, of which a film 500 nm thick on a mirror, with no reflection at its front, absorbs 66.6 by direct transitions. With only the radiative loss of a perfect absorber with that gap, a film's efficiency would be 5.2%.", "Without the coupling, by the same functional and shift, absorption would reach 1 per μm at 0.52 eV, which is 0.16 eV above its band gap of 0.36 eV; at 589 nm the absorption would be 62 per μm and the index 4.82; a film's efficiency would be 7.4%.", "The onsets share the error of HSE06's gap. In our tests on 27 semiconductors to which it gave under 1 eV, HSE06 missed the measured gap by 0.2 eV on average.", "The remaining notes are on the crystal's structure and ground state.", "The ground state's band edges weren't searched for again with spin–orbit coupling, so its gap with that may be too wide."]}, "run_times": {"this_property": ["r²SCAN single point (20 atoms, 18 k-points): 24 s on 4 vCPUs (AMD EPYC).", "r²SCAN single point (20 atoms, 56 k-points): 14 s on 16 vCPUs (AMD EPYC).", "r²SCAN single point with band energies, 4 runs (20 atoms, 40 k-points): from 20 s (bands at 26 k-points) to 32 s (bands at 86 k-points) on 16 vCPUs (AMD EPYC), summing to 97 s.", "HSE06 single point with band energies, 3 runs (20 atoms, 18 k-points): from 56 s (bands at 6 k-points) to 67 s (bands at 11 k-points) on 32 vCPUs (AMD EPYC), summing to 3.2 min.", "r²SCAN+SOC single point with band energies (20 atoms, 32 k-points, with a search for the band edges over many further k-points): 52 s on 16 vCPUs (AMD EPYC).", "r²SCAN+SOC ground state and band symmetries (20 atoms, 24 k-points): 6.6 min on 16 vCPUs (AMD EPYC).", "r²SCAN+SOC single point with independent-particle optics (20 atoms, 36 k-points, 288-point k-mesh for the optics, 230 empty bands): 67 min on 32 vCPUs (AMD EPYC).", "r²SCAN single point with independent-particle optics, 2 runs (20 atoms, 115 empty bands): 4.1 min (36 k-points, 288-point k-mesh for the optics) and 26 min (56 k-points) on 16 vCPUs (AMD EPYC).", "Together these used 48 vCPU-hours."]}}